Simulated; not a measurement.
{"formula": "Zn2BeO3", "space_group": "Imm2", "property": "point defect", "of": {"defect": "interstitial Zn"}, "method": {"name": "DD-RSH-CAM supercell at one k-point, with the atoms held where r²SCAN left them after a search in PBEsol, and corrected for its size", "program": "VASP 6.6.1, with our DFT code for the band gap and the permittivities, and pydefect 0.10.1 for the correction", "known_error": "This sort of defect wasn't checked systematically, but donors' levels deeper than 0.1 eV were 0.4 eV from measured ones on average, and anion vacancies' 0.2 eV."}, "notes": ["Charges from +2 to 0 were calculated, in a supercell of 96 atoms whose images lie 10.6 Å apart. There, at one mean-value k-point, away from Γ, VASP relaxed six defect structures with PBEsol, and then, with r²SCAN, the best at each charge that the defect held. A relaxation stops, often at its first step in the second functional, once it is predicted to gain under 4 meV more in the first or 8 meV in the second, and that gain is counted. One that runs out of steps may have up to 50 meV left. The size correction (after Kumagai and Oba) uses a static permittivity of 8.0 to 10.5 by axis.", "Only its likeliest places were calculated, so a lower one may have been missed.", "The remaining notes are on the crystal's structure and ground state.", "The gap of an oxide of Zn, Cd, In or tetravalent Sn in r²SCAN is often half the real one."], "caution": "Some of these results are doubtful; see the notes after them.", "values": {"stable_charges": null, "transition_levels": null}, "structure": {"cell": {"a": 2.985, "b": 9.104, "c": 4.371}, "sites": [["Zn", "4d", 0, 0.3382, 0], ["Be", "2a", 0, 0, 0.0028], ["O", "2b", 0, 0.5, 0.298], ["O", "4d", 0, 0.1483, 0.2114]], "relaxed_in": "r²SCAN", "starting_structure": "a calculated one from the Alexandria database"}, "ground_state": {"method": "r²SCAN", "program": "our DFT code", "energy_above_hull_meV_per_atom": 64, "magnetic_order": "none"}, "notes_on_the_results": {"notes": ["VASP then ran DD-RSH-CAM on three of the defect's structures and on the perfect cell, with the atoms held. Those are the states that were stable in r²SCAN or might become so, and the hybrid hasn't tested any other charge. The valence-band top is the perfect cell's highest level, moved by r²SCAN's step from its k-point to the true top, and the gap of 5.2 eV is DD-RSH-CAM's by our DFT code. DD-RSH-CAM's share of exact exchange falls from 100% at short range to 26% at long range, which is the inverse of the crystal's electronic permittivity, and is half way between at 0.3 Å.", "Its levels in DD-RSH-CAM aren't settled, since at a charge of +1 and 0 a carrier has a wide orbital, which in so small a cell gains up to 0.5 eV too much by exchange with itself.", "Counting from the valence-band top, the study from r²SCAN's energies, in HSE06's gap of 3.6 eV, has (+2/+1) at 3.42 eV; (+1/0) not settled. That puts (+2/+1) 0.15 eV below HSE06's conduction-band bottom.", "These further numbers aren't settled. By DD-RSH-CAM's own states, at +2, +1 and 0, (+2/+1) lies 0.66 eV below the conduction-band bottom, and (+1/0) lies 0.27 eV below the conduction-band bottom. The energy of so spread an electron depends on the cell. At its one k-point, the perfect crystal's lowest empty level lies 0.68 eV above the conduction-band bottom, and the electron gains up to 0.48 eV by exchange with itself."]}, "run_times": {"this_property": ["Our DFT code, r²SCAN DFPT permittivity and Born charges with their ground state (6 atoms, 243 k-points, further k-points of its own for the field's response): 22 s on 4 vCPUs (AMD EPYC).", "Our DFT code, RPA@r²SCAN dielectric matrix at one q-point with its ground state (6 atoms, 9 k-points, 533 empty bands, 150 eV screening cutoff): 8 s on 4 vCPUs (AMD EPYC).", "Our DFT code, DD-RSH-CAM single point (6 atoms, 144 k-points): 9 s on 16 vCPUs (AMD EPYC).", "Our DFT code, r²SCAN single point (6 atoms, 144 k-points): 5 s on 4 vCPUs (Intel Xeon 6975P-C).", "Our DFT code, HSE06 single point (6 atoms, 144 k-points): 10 s on 16 vCPUs (AMD EPYC).", "Our DFT code, r²SCAN single point with band energies (6 atoms, 384 k-points, bands at 4 k-points): 4 s on 4 vCPUs (AMD EPYC).", "Our DFT code, r²SCAN DFPT Γ-point phonons, permittivity and Born charges with their ground state (6 atoms, 243 k-points, further k-points of its own for the field's response): 36 s on 4 vCPUs (Intel Xeon 6975P-C).", "pydefect, finite-size charge corrections, 15 runs: 2 to 6 s each on 4 vCPUs (AMD EPYC), summing to 51 s.", "Its runs, timed or not, include those on the perfect crystal, and the semilocal search for the defect's structures."]}}